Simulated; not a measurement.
{"material": "amorphous Hf₆₁Zr₃₂Y₇ oxide", "nominal_atomic_percent": {"Hf": 20.57, "O": 66.27, "Y": 2.36, "Zr": 10.79}, "how_its_cells_were_made": "The learned potential PET-MAD-S 1.6 cooled 6 melts of about 100 atoms (starting temperature 4400 to 4500 K) at 96 to 290 K/ps, with its pressure corrected to DFT's, to 45% of their starting temperature, and then to 300 K in a few ps. VASP, in r²SCAN+rVV10 without spin, then relaxed each glass's atoms and volume at 0 K. Springs kept the hot anions from pairing. So fast a quench leaves more disorder than a real glass has, and the composition may really crystallise or unmix.", "cell": "Number 4 of 6. One cell's values scatter about the glass's.", "atoms_in_the_cell": {"Hf": 20, "O": 66, "Y": 4, "Zr": 10}, "structure": {"method": "A learned potential's quench, last relaxed in r²SCAN+rVV10 by our DFT code.", "cubic_cell_side_angstrom": 10.777, "positions_angstrom": {"Hf": [[6.26, 10.45, 1.71], [2.17, 3.24, 5.87], [3.17, 1.16, 10.47], [0.71, 3.18, 0.77], [7.44, 2.66, 3.73], [6.06, 6.76, 9.89], [8.71, 6.65, 8.24], [9.49, 0.73, 2.06], [2.72, 6.18, 3.56], [7.52, 1.18, 7.28], [3.88, 3.12, 2.67], [7.52, 5.61, 5.12], [8.65, 4.88, 0.19], [0.38, 6.66, 5.79], [0.62, 4.7, 8.5], [10.36, 1.48, 8.91], [10.03, 2.4, 5.7], [3.78, 4.58, 10.76], [3.61, 8.37, 0.53], [4.78, 1.01, 4.84]], "O": [[8.75, 0.1, 8.56], [7.82, 7.24, 6.54], [2.46, 6.58, 5.63], [0.47, 4.17, 4.99], [10.29, 3.49, 9.85], [3.93, 2.33, 6.23], [7.42, 5.42, 9.11], [9.65, 8.46, 8.28], [7.48, 1.42, 2.08], [2.65, 8.79, 7.68], [9.35, 0.47, 6.09], [2.58, 4.58, 7.42], [4.71, 8.31, 9.5], [6.88, 4.62, 3.3], [5.66, 10.37, 3.67], [4.6, 6.46, 0.5], [7.02, 7.08, 3.68], [5.34, 3.73, 1.02], [7.53, 8.07, 9.53], [9.73, 6.4, 1.71], [0.02, 8.62, 5.93], [9.73, 0.72, 0.02], [10.6, 9.99, 2.8], [0.76, 6.7, 3.76], [4.53, 5.54, 8.93], [2.32, 7.41, 1.8], [1.13, 4.87, 2.02], [5.46, 2.46, 3.55], [5.4, 8.69, 1.41], [10.59, 8.57, 10.71], [4.12, 10.31, 6.04], [1.14, 1.51, 5.41], [9.34, 1.78, 3.83], [7.77, 3.2, 10.63], [9.59, 3.75, 1.71], [4.89, 7.72, 6.82], [6.72, 9.99, 7.03], [3.81, 5.1, 2.19], [9.41, 6.36, 4.59], [8.11, 9.2, 4.66], [10.06, 5.98, 9.82], [6.87, 0.08, 10.5], [6.75, 1.68, 5.47], [2.67, 10.21, 0.89], [4.22, 2.88, 9.68], [2.76, 2.92, 1.0], [4.49, 7.11, 3.69], [7.14, 6.14, 0.79], [8.26, 9.67, 1.59], [2.15, 7.62, 10.05], [9.96, 5.45, 7.15], [3.9, 0.19, 8.97], [6.12, 4.86, 6.22], [9.0, 2.5, 7.5], [3.17, 1.34, 3.53], [2.23, 9.54, 4.14], [4.83, 1.05, 1.03], [0.65, 2.9, 7.47], [1.73, 4.94, 10.31], [0.69, 10.62, 8.24], [8.67, 3.88, 4.92], [0.61, 1.62, 2.04], [1.33, 1.78, 10.05], [1.13, 6.75, 7.86], [6.29, 2.13, 8.45], [3.02, 4.15, 4.26]], "Y": [[1.78, 10.23, 6.11], [4.99, 3.71, 7.61], [5.85, 8.54, 4.9], [9.23, 8.19, 3.12]], "Zr": [[5.77, 6.07, 2.34], [8.64, 9.68, 10.21], [8.86, 9.37, 6.44], [10.29, 4.96, 3.29], [0.84, 8.68, 8.85], [3.26, 6.76, 7.53], [4.79, 9.57, 7.86], [0.75, 6.71, 0.64], [1.78, 10.71, 2.73], [6.2, 2.14, 10.55]]}}, "density": {"method": "The volume that VASP's r²SCAN+rVV10 gave after the learned potential's quench.", "known_error": "It was 4% from the measured density (root mean square) in 45 oxide glasses and dense films.", "g_per_cm3": 7.82}, "thermal_conductivity": {"method": "Calculated by the harmonic theory of Allen and Feldman, in r²SCAN+rVV10 without spin, by our plane-wave PAW DFT code. That relaxed the cell's atoms again at its volume, to 0.003 eV/Å, and found its force constants by perturbation theory, at 500 eV and Γ. They were interpolated to 4×4×4 wavevectors, with the long-ranged forces of the Born charges. A mode's diffusivity sums its couplings to the others by the heat flux, and we gave that sum's delta function a Gaussian's standard deviation of 1.1 meV, which is four spacings of the lower half of the modes. The modes have Bose–Einstein statistics, and the structure is frozen at every temperature. Anharmonicity, the long free paths of sound waves, any electrons' heat and a film's interfaces are left out.", "known_error": "It usually reads low, and it failed its check on films. For about 55 bulk oxide glasses at room temperature, it gave a median 0.8 of the measured value, and 0.65 to 1.1 for eight in ten. About a quarter of those were measured as diffusivities, which we multiplied by our own heat capacities. For 19 oxide and nitride films the median was 0.8 too, but that range was 0.5 to 1.6, and it predicted the changes between one laboratory's films no better than assuming none. In–Zn and In–Ga–Zn oxides read 0.45 to 0.75, and no oxide of Hf or Zr could be checked. Other temperatures are nearly unchecked, and the cold values can be much lower still, as Si₃N₄'s was at 100 K.", "at_300_k_w_per_m_k": 0.908, "along_x_y_and_z_at_300_k_w_per_m_k": [0.935, 0.86, 0.927], "by_temperature_w_per_m_k": {"100 K": 0.448, "150 K": 0.622, "200 K": 0.751, "250 K": 0.843, "300 K": 0.908, "400 K": 0.988, "500 K": 1.03, "600 K": 1.06}}, "dielectric_response": {"method": "Perturbation theory in r²SCAN+rVV10 by our DFT code, on a shifted 2×2×2 mesh, with the ions' part from the harmonic modes at Γ. One soft mode can dominate that part in a cell.", "known_error": "These weren't themselves checked against measurements. In 356 oxide cells both constants were a median 2% above those of a method in VASP, whose static constant erred by about 25% against measured oxides. That one was 1.6 to 1.8 times too high for five of nine films with much La or Zr, and only 0.4 to 0.6 of the four highest measured constants, those of Nb₂O₅, SrTa₂O₆, LaLuO₃ and a bismuth borate.", "electronic_dielectric_constant": 4.46, "static_dielectric_constant": 21.7, "mean_born_charges_e": {"Hf": 4.98, "O": -2.53, "Y": 4.08, "Zr": 5.1}}, "notes_on_the_results": {"remarks": ["1 of the 6 melts showed Bragg peaks at first, and ended amorphous only when cooled again, faster."]}, "run_times": ["r²SCAN+rVV10 relaxation, perturbation theory with a field and Allen–Feldman sums in our DFT code (100 atoms): 708 s on 16 vCPUs (AMD EPYC)."]}